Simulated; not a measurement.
{"formula": "LaInBi2", "space_group": "P4/mmm", "property": "band gap", "method": {"name": "HSE06, without phonons or spin–orbit coupling, but for the values that name the coupling", "program": "dft", "known_error": "In our tests HSE06 closed several narrow gaps, of up to 0.3 eV, and an optical one of 0.75 eV. A zero can also be false where the real crystal has a lower symmetry."}, "values": {"band_gap_eV": 0.0, "band_gap_with_spin_orbit_eV": 0.0}, "structure": {"cell": {"a": 4.318, "c": 6.626}, "sites": [["La", "1a", 0, 0, 0], ["In", "1b", 0, 0, 0.5], ["Bi", "2h", 0.5, 0.5, 0.2457]], "relaxed_in": "r²SCAN+rVV10", "starting_structure": "a calculated one from the Alexandria database"}, "ground_state": {"method": "r²SCAN+rVV10", "program": "dft", "energy_above_hull_meV_per_atom": 88, "band_gap_eV": 0.0, "band_gap_with_spin_orbit_eV": 0.0, "magnetic_order": "none"}, "notes_on_the_results": {"notes": ["When HSE06 is made self-consistent with spin–orbit coupling, there is still no gap.", "The remaining notes are on the crystal's structure and ground state.", "Another structure of this formula, one built by analogy with a form of LaGaBi₂, in space group P6/mmm, lies 80 meV per atom below the crystal."]}, "run_times": {"this_property": ["HSE06 single point with band energies (4 atoms, 128 k-points, bands at 7 k-points): 16 s on 16 vCPUs (Intel Xeon).", "r²SCAN+SOC single point with band energies (4 atoms, 216 k-points, with a search for the band edges over many further k-points): 13 s on 16 vCPUs (Intel Xeon).", "HSE06+SOC single point (4 atoms, 128 k-points): 63 s on 16 vCPUs (Intel Xeon).", "r²SCAN single point, 2 runs (4 atoms): 6 s (72 k-points) and 15 s (1,690 k-points) on 4 vCPUs (Intel Xeon).", "r²SCAN single point with band energies (4 atoms, 384 k-points, bands at 179 k-points): 14 s on 4 vCPUs (Intel Xeon).", "Together these used 27 vCPU-minutes."]}}